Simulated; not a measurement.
{"formula": "MgRu2P2", "space_group": "I4/mmm", "property": "orbital make-up of the electronic states", "method": {"name": "r²SCAN, with Löwdin's projections of the states", "program": "our DFT code", "known_error": "In our tests on 61 crystals, our DFT code and VASP agreed within 0.05 eV on a centre and 1 point on a share nine times in ten, but another choice of orbitals often changes a share by 10 to 60% of itself, and typically moves a centre by 0.1 eV, or by 0.3 for an early metal's d and 0.7 for a metal's p."}, "notes": ["Our DFT code projects the states on free atoms' orbitals, made orthogonal by Löwdin's method, and our own script averages over energy, so counts and shares are approximate.", "A shell's centre is the mean energy of the middle 80% of its filled states, over all its element's atoms, and its marks are the means around their 10% and 90% points. Its count includes its share of the bonds, so a formally empty shell has one too.", "Energies are from the Fermi level, and states are counted down to −12 eV, or −17 for P 3p. A shell may have gaps between its marks, so its centre is a mean and needn't be a level. Weight in a distant band can pull a mark far out, and the centre too.", "Densities of states are of both spins, and are converged to about 5%, except beside narrow peaks and in dips. Those at the Fermi level are averaged over about 0.1 eV, so beside a steep edge they take in its tail.", "The rest of the states lies in shells that aren't named, such as most elements' outer s, or in no orbital, as between the atoms. Most metals' empty p shells aren't projected on, so their neighbours' counts and shares take in part of that weight."], "values": {"filled_shells": {"Ru 4d": {"electrons_per_atom": 7.6, "centre_eV": -3.19, "lower_mark_eV": -6.3, "upper_mark_eV": -1.0}, "P 3p": {"electrons_per_atom": 3.5, "centre_eV": -5.57, "lower_mark_eV": -8.1, "upper_mark_eV": -2.7}}, "states_at_the_fermi_level_per_eV_per_atom": 0.38, "mean_states_per_eV_per_atom_in_ranges_from_the_fermi_level": {"−1.5 to 0 eV": 0.47, "−0.3 to 0 eV": 0.53, "0 to 0.3 eV": 0.27, "0 to 1.5 eV": 0.32}, "shares_at_the_fermi_level_percent": {"Ru 4d": 48, "P 3p": 17, "the rest": 36}, "states_at_the_fermi_level_per_eV_per_atom_of_its_element": {"Ru 4d": 0.46, "P 3p": 0.16}}, "structure": {"cell": {"a": 4.05, "c": 9.011}, "sites": [["Mg", "2a", 0, 0, 0], ["Ru", "4d", 0, 0.5, 0.25], ["P", "4e", 0, 0, 0.3749]], "relaxed_in": "r²SCAN", "starting_structure": "a calculated one from the Alexandria database"}, "ground_state": {"method": "r²SCAN", "program": "our DFT code", "energy_above_hull_meV_per_atom": 0, "magnetic_order": "none"}, "notes_on_the_results": {"notes": ["Within 1.5 eV of the Fermi level the density of states, per eV and atom and averaged over about 0.1 eV, is highest (0.72) at −1.45 eV. Within 1.5 eV of the Fermi level it is lowest (0.19) at +0.60 eV."]}, "run_times": {"this_property": ["Our DFT code, r²SCAN single point with density of states (5 atoms, 10×10×10 k-mesh, 18×18×18 k-mesh for the density of states): 21 s on 4 vCPUs (AMD EPYC)."]}}